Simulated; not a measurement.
{"film": "amorphous In–Zn oxide (In:Zn = 5:1)", "defect": "an oxygen vacancy", "method": "Plane-wave PAW DFT in VASP 6.6.1, with the potentials In_d, Ga_d_GW, Zn, O and H, at 450 eV, in a periodic amorphous cell of about 72 metal atoms, made self-consistent at the one k-point (¼, ¼, ¼). Each run begins with a rough one in PBEsol, which in a charged cell gives a BRMIX warning, as it starts from neutral atoms. Every run is a single point at a structure that r²SCAN relaxed in our DFT code, in a cell that a learned potential had quenched. A defect's structure is a minimum from a search about one site. It needn't be the lowest there, nor its charge the stable one. The cell has one defect for about 100 O, and a uniform background cancels any charge. Its O are matched to the perfect film's by the least movement, which also names any vacant site, and a distance from the defect is from the nearest of that site and its H. r²SCAN and LAK are meta-GGAs, and HSE06 is a screened hybrid. A quadrupole coupling, as NMR sees it, is C_Q = eQV_zz/h, where V_zz is the largest principal value in size of the electric field gradient at the nucleus, with the atoms at rest and no spin. η is that tensor's asymmetry, from 0 to 1, and near 1 the sign of C_Q means little. Q is 2.85783 for ²H, −25.58 for ¹⁷O, 772 for ¹¹⁵In, 107 for ⁷¹Ga and 122 for ⁶⁷Zn, in mb (Pyykkö, Mol. Phys. 116, 1328, 2018), the last good to 8%. The cores are frozen, so their polarisation is left out. The atoms described are any H, any hydroxyl's O, the nearest metal to any H on metal and, where electrons are trapped, the nearby metal or pair of metals whose spheres gain most s electrons in r²SCAN. Beside an H, those must also match the metals that hold the electrons in our DFT code. If that leaves no O or no metal, the most changed one is added, which is that within 4 Å whose 1s level the defect moves most, up or down. In, Ga and Zn count as bonded to O within 2.65, 2.35 and 2.5 Å, and to H within 2.45, 2.2 and 2.25, and H to O within 1.3.", "film's_making": "The film is modelled by 7 cubic, periodic and stoichiometric cells of 174 atoms, with no surface and no hydrogen of their own. A learned potential cooled each from a melt, at 30 K/ps from 1,900 to 700 K, at no pressure. Most compositions were cooled more slowly, but those like this one then tend to crystallise. 1 more of this film's cells was dropped for beginning to crystallise. r²SCAN relaxed the cells to zero pressure, though a cube keeps a shear stress of about 1 GPa, and aged them: it put a vacancy (neutral, and +2) or a proton at each O, or a hydride beside each metal atom, relaxed, undid that and relaxed again, and kept any form that was over 0.04 eV lower with no O–O or metal–metal bond. A wider search can still find lower ones. A sputtered or ALD film isn't made so, and its structure may differ.", "known_errors": "Against PySCF's r²SCAN with all electrons in 11 small molecules, the gradients at In, Ga and Zn were on average 10 to 12% too small with the usual potentials, and 2 to 4% with semicore ones, which free the next s and p shells. With either they were about 4% too small at O, and 3% too large at H. In four cells of amorphous InGaZnO₄, semicore potentials raised In's by 10%, Ga's by 9% and Zn's by 4%. No value here is corrected for that. In five defects' cells with the usual potentials, a cutoff of 600 eV or four k-points moved an element's in r²SCAN by under 1% on average. No larger cell was tried, and no second code has repeated a film.", "lab_check": "Against seven measured couplings of Zn, Ga and O in crystalline oxides and hydroxides, r²SCAN's median miss was 20%, which misses our bar of 15%, LAK's 20% and HSE06's 18%. r²SCAN's were 20 to 26% too small at three Ga, 43% at the one Zn, and up to 17% too large at three O. With semicore potentials, which we tried afterwards, its median miss was 18%. We found none at In or H, or in a film.", "series": "Quadrupole couplings: oxygen vacancies in amorphous In–Zn oxide (In:Zn = 5:1)", "cell": {"name": "cell 7, site 101", "atoms_with_no_defect": "In60 Zn12 O102", "side_Å": 13.26, "film's_density_g/cm³": 6.63}, "charge": "+2", "metals_about_the_vacant_site_in_the_perfect_film": "In3", "atoms_within_4_Å_of_the_defect_or_described_below,_by_their_numbers_in_this_cell,_xyz_in_Å": "the vacant site: 0.00 0.00 0.00; O 92: -1.44 0.95 -0.56; In 37: -1.27 -1.12 -0.87; O 115: -0.57 -1.40 1.21; In 22: 0.18 2.04 -0.05; In 32: 1.26 -0.72 1.61; O 134: 1.59 1.27 1.41; O 86: 2.47 -1.73 0.26; O 123: 0.52 1.93 -2.35; O 95: -0.41 -2.89 -1.66; O 84: -1.55 -0.58 -3.03; O 160: -3.35 -0.94 -0.84; In 21: 1.65 -3.14 -1.07; O 91: -0.22 3.34 1.62; O 153: 2.28 -1.79 -2.54; O 93: 1.80 3.39 -0.39; In 42: -2.90 1.08 -2.32; In 50: -1.87 -2.39 2.61", "about_this_form": ["A wider search in r²SCAN has since found a lower form at this site and charge.", "The perfect film here is a lower form of the cell, to which the search for this defect led."], "nuclei": [{"nucleus": "¹⁷O of atom 115", "is": "the most changed O within 4 Å", "neighbours_(and_how_many_O_each_metal_has)": "In at 1.99 Å (4 O), In at 2.15 Å (5 O), In at 2.21 Å (5 O)", "from_the_defect_Å": 1.94, "in_the_perfect_film": "In at 2.01 Å (5 O), In at 2.02 Å (5 O), In at 2.11 Å (6 O)", "moved_from_there_Å": 1.71, "in_the_perfect_film_in_r²SCAN": {"C_Q_MHz": 5.48, "η": 0.57}, "C_Q_MHz": {"r²SCAN": 6.65, "LAK": 6.12, "HSE06": 6.99}, "η": {"r²SCAN": 0.15, "LAK": 0.17, "HSE06": 0.15}}, {"nucleus": "¹¹⁵In of atom 32", "is": "the most changed metal within 4 Å", "neighbours": "O at 1.99, 2.02, 2.07 and 2.08 Å; nearest metal In at 3.25 Å", "from_the_defect_Å": 2.17, "in_the_perfect_film": "O at 2.02, 2.05, 2.06, 2.09 and 2.38 Å; nearest metal In at 3.22 Å", "moved_from_there_Å": 0.12, "in_the_perfect_film_in_r²SCAN": {"C_Q_MHz": -129, "η": 0.69}, "C_Q_MHz": {"r²SCAN": 294, "LAK": 290, "HSE06": 311}, "η": {"r²SCAN": 0.73, "LAK": 0.74, "HSE06": 0.76}}], "other_atoms_within_4_Å": {"columns": "the atom (and its neighbours), its distance from the defect in Å, C_Q in MHz in the perfect film in r²SCAN, the same here in r²SCAN, LAK and HSE06, and η here in r²SCAN", "rows": ["O 92 (In3, was In4) 1.81 3.41 5.39 5.06 5.64 0.49", "In 37 (5 O) 1.90 129 -192 -191 -203 0.76", "In 22 (5 O) 2.05 106 -353 -349 -376 0.74", "O 134 (In4) 2.48 2.27 2.52 2.34 2.68 0.76", "O 86 (In4, was In3) 3.03 3.38 1.53 1.48 1.60 0.74", "O 123 (In3Zn) 3.09 2.52 -1.58 -1.47 -1.68 0.78", "O 95 (In3Zn) 3.36 2.43 -2.51 -2.36 -2.66 0.78", "O 84 (In4) 3.45 3.51 2.66 2.52 2.76 0.83", "O 160 (In4) 3.58 -2.80 -2.23 -2.16 -2.31 0.75", "In 21 (5 O) 3.70 111 -162 -161 -174 0.22", "O 91 (In3Zn) 3.72 2.91 2.73 2.61 2.80 0.14", "O 153 (In2Zn) 3.86 4.71 4.66 4.16 4.99 0.26", "O 93 (In3Zn) 3.86 -3.65 -3.07 -2.91 -3.25 0.53", "In 42 (6 O) 3.87 -243 -260 -256 -275 0.33", "In 50 (5 O) 4.00 -209 223 220 237 0.59"]}, "run_times": ["r²SCAN ground state, with core levels and field gradients, in VASP, 2 runs (173 to 174 atoms): 649 to 734 s each on 16 vCPUs (AMD EPYC, Intel Xeon).", "LAK ground state, with core levels and field gradients, in VASP (173 atoms): 850 s on 16 vCPUs (AMD EPYC).", "HSE06 ground state, with core levels and field gradients, in VASP (173 atoms): 2,853 s on 16 vCPUs (AMD EPYC)."]}